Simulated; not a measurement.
{"formula": "Y3Rh2Ir", "space_group": "P4/mmm", "property": "magnetic ground state among collinear orders", "method": {"name": "r²SCAN", "program": "dft", "known_error": "On metals with no moment on V to Ni or in an f shell in our tests, it told rightly whether a magnet has a net moment or is an antiferromagnet in 4 of 7, gave moments to 7 of 18 that have no magnetic order, and made weak magnets' moments several times too large. Its competing phases and elements may have used any of our builds. Put on one zero, their energies agreed within 0.13 meV per atom in nine of ten, but about one magnetic run in fifty ended in another state."}, "notes": ["The moments are spins alone, and a site's is that within a sphere whose radius is about 0.4 of its atom's shortest bond.", "The values with spin–orbit coupling rest on a further run, with no atom moved and the spins started along c. All the others leave it out."], "caution": "Some of these results are doubtful; see the notes after them.", "values": {"magnetic_order": "ferromagnetic", "kind_of_order_is_decided_in_this_method": false, "net_moment_μB_per_formula_unit": 0.2, "magnetisation_T": 0.019, "site_moments_μB": {"Ir": 0.23}, "spin_polarisation_at_fermi_level_percent": -2, "with_spin_orbit": {"sizes_of_spin_moments_μB": {"Ir": 0.25}, "net_spin_moment_μB_per_formula_unit": 0.19}, "without_it_on_the_same_k_points": {"sizes_of_spin_moments_μB": {"Ir": 0.28}, "net_spin_moment_μB_per_formula_unit": 0.22}, "list_of_orders": [{"order": "parallel spins", "energy_meV_per_magnetic_atom": 0}, {"order": "spins opposed in none of the Ir–Ir pairs at 3.41 Å and all at 10.31 Å", "energy_meV_per_magnetic_atom": 3.3}, {"order": "spins opposed in half of the Ir–Ir pairs at 3.41 Å and none at 10.31 Å", "energy_meV_per_magnetic_atom": 5.3}, {"order": "no moments", "energy_meV_per_magnetic_atom": 10.6}]}, "structure": {"cell": {"a": 3.408, "c": 10.31}, "sites": [["Y", "1a", 0, 0, 0], ["Y", "2g", 0, 0, 0.3344], ["Rh", "2h", 0.5, 0.5, 0.1651], ["Ir", "1d", 0.5, 0.5, 0.5]], "relaxed_in": "r²SCAN", "starting_structure": "a calculated one from the Alexandria database"}, "ground_state": {"method": "r²SCAN", "program": "dft", "energy_above_hull_meV_per_atom": 11}, "notes_on_the_results": {"notes": ["By their coarse meshes of k-points, the list's energies can be several meV off.", "The polarisation is averaged over about 0.1 eV, and is negative since it favours the minority spin.", "The crystal lies 11 meV per atom above another structure of this formula, one from Alexandria in space group P-3m1.", "The magnetic order is undecided, since the lowest states are too close to rank with confidence. The values are for one of them. DFT often gives a metal weak moments that the real one lacks, so this one's may not be real.", "This is the lowest state found from seven collinear starts. The list's distances and energies, per Ir, are from rougher runs with fewer k-points, on the structure relaxed from parallel spins. With the full k-points, and relaxed only where that promised a gain, the best other state lies 1.8 meV per Ir higher."]}}